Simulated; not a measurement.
{"formula": "Ca3Ga2Si2", "space_group": "Immm", "property": "plasma frequency and Fermi velocity", "method": {"name": "r²SCAN", "program": "The DFT code and BoltzTraP2 26.3.1", "known_error": "In our tests on 28 metals, its plasma frequencies missed the measured ones by 13% in the median and were mostly too high, most of all in the magnets Fe and FeSn, at 1.7 and 2.6 times the measured."}, "notes": ["BoltzTraP2 interpolated the bands from 214 irreducible k-points. The sums over the Fermi surface are at 300 K, without spin–orbit coupling. The plasma frequency is Drude's, unscreened. All electrons are taken to have one mean free path λ, which isn't calculated. Correlations that make electrons heavier are left out."], "values": {"plasma_frequency_eV": 2.74, "rms_fermi_velocity_1e5_m_per_s": 5.4, "resistivity_times_mean_free_path_1e-16_ohm_m2": 36.3, "lowest_plasma_frequency_eV": 1.26, "highest_plasma_frequency_eV": 3.35, "resistivity_times_mean_free_path_along_best_axis_1e-16_ohm_m2": 22.2, "resistivity_times_mean_free_path_along_worst_axis_1e-16_ohm_m2": 184}, "structure": {"cell": {"a": 4.037, "b": 4.496, "c": 18.151}, "sites": [["Ca", "2a", 0, 0, 0], ["Ca", "4j", 0.5, 0, 0.1845], ["Ga", "4i", 0, 0, 0.4335], ["Si", "4j", 0.5, 0, 0.3578]], "relaxed_in": "r²SCAN", "starting_structure": "a calculated one, made by putting other elements into a structure from the Materials Project or the Crystallography Open Database and relaxing it with the learned potential PET-OMat"}, "ground_state": {"method": "r²SCAN", "program": "dft", "energy_above_hull_meV_per_atom": 0, "magnetic_order": "none"}, "notes_on_the_results": {"notes": ["The plasma frequency is 3.35 eV along a, 3.10 along b and 1.26 along c, with a root mean square of 2.74. On their own k-mesh, these sums have 0.23 states per eV and atom at the Fermi level.", "The resistivity times λ is 22.2 × 10⁻¹⁶ Ω m² along a, 31.2 along b and 184 along c, with a harmonic mean of 36.3."]}, "run_times": {"this_property": ["r²SCAN single point with band energies (7 atoms, 320 k-points, bands at 93 k-points): 16 s on 4 vCPUs (AMD EPYC).", "r²SCAN single point with band energies, 2 runs (7 atoms, 320 k-points): 10 s (bands at 214 k-points) and 13 s (bands at 320 k-points) on 16 vCPUs (AMD EPYC).", "BoltzTraP2, band interpolation and Boltzmann transport, 2 runs (7 atoms, 3 bands): 2 s (93 irreducible k-points) and 3 s (214 irreducible k-points) on 4 vCPUs (AMD EPYC).", "Together these used 7.5 vCPU-minutes."]}}